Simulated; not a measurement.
{"formula": "CrPdAs", "space_group": "Pnma", "property": "band gap", "method": {"name": "HSE06, without phonons or spin–orbit coupling", "program": "dft", "known_error": "In our tests HSE06 closed several narrow gaps, of up to 0.3 eV, and an optical one of 0.75 eV. A zero can also be false where the real crystal has a lower symmetry."}, "notes": ["The run keeps the crystal's symmetry, so it could miss a gap that needs orbitals or charges to order.", "The remaining notes are on the crystal's structure and ground state.", "r²SCAN puts the magnetic metals Cr, Fe and Co too low in energy beside many of their compounds, so one that has been made can seem unstable, most of all where that element is among its competing phases.", "r²SCAN can give a metal moments that are too large, or that the real one lacks, and can choose the wrong order.", "r²SCAN's large moments on Cr made several metals' volumes over 5% too large in our tests."], "caution": "The crystal's structure or ground state is in some doubt; see the notes after the results.", "structure": {"cell": {"a": 6.452, "b": 3.781, "c": 7.638}, "sites": [["Cr", "4c", 0.0416, 0.25, 0.1727], ["Pd", "4c", 0.1422, 0.25, 0.5649], ["As", "4c", 0.2351, 0.25, 0.8734]], "relaxed_in": "r²SCAN", "starting_structure": "a calculated one from the Open Quantum Materials Database"}, "values": {"band_gap_eV": 0.0}, "ground_state": {"method": "r²SCAN", "program": "dft", "energy_above_hull_meV_per_atom": 17, "band_gap_eV": 0.0, "magnetic_order": "ferromagnetic"}, "notes_on_the_results": {"notes": ["Neither spin has a gap at the Fermi level in HSE06.", "The remaining notes are on the crystal's structure and ground state.", "Another structure of this formula, one from the Materials Project in space group P-62m, lies 16 meV per atom below the crystal."]}, "run_times": {"this_property": ["HSE06 single point with band energies (12 atoms, 108 k-points, bands at 5 k-points, spin-polarised): 66 s on 16 vCPUs (AMD EPYC).", "HSE06 single point (12 atoms, 108 k-points, spin-polarised): 54 s on 16 vCPUs (AMD EPYC).", "Together these used 32 vCPU-minutes."]}}